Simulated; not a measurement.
{"formula": "MgPt2RhO6", "space_group": "Cmmm", "property": "orbital make-up of the electronic states", "method": {"name": "r²SCAN, with Löwdin's projections of the states", "program": "our DFT code", "known_error": "In our tests on 61 crystals, our DFT code and VASP agreed within 0.05 eV on a centre and 1 point on a share nine times in ten, but another choice of orbitals often changes a share by 10 to 60% of itself, and typically moves a centre by 0.1 eV, or by 0.3 for an early metal's d and 0.7 for a metal's p."}, "notes": ["Our DFT code projects the states on free atoms' orbitals, made orthogonal by Löwdin's method, and our own script averages over energy, so counts and shares are approximate.", "The values leave out spin–orbit coupling.", "The remaining notes are on the crystal's structure and ground state.", "Without a U, r²SCAN can turn an insulating oxide or halide with moments into a metal.", "r²SCAN can give a metal moments that are too large, or that the real one lacks, and can choose the wrong order."], "caution": "The crystal's structure or ground state is in some doubt; see the notes after the results.", "structure": {"cell": {"a": 7.076, "b": 9.992, "c": 3.138}, "sites": [["Mg", "2a", 0, 0, 0], ["Pt", "4f", 0.25, 0.25, 0.5], ["Rh", "2b", 0.5, 0, 0], ["O", "4j", 0, 0.1477, 0.5], ["O", "8p", 0.2088, 0.3724, 0]], "relaxed_in": "r²SCAN", "starting_structure": "a calculated one from the Open Quantum Materials Database"}, "values": {"filled_shells": null, "shares_at_the_fermi_level_percent": null}, "ground_state": {"method": "r²SCAN", "program": "our DFT code", "energy_above_hull_meV_per_atom": 64, "magnetic_order": "ferromagnetic", "kind_of_order_is_decided_in_this_method": false}, "notes_on_the_results": {"notes": ["A run for this analysis departs from the ground state's: a moment differs by 0.15 μB. So one of the two isn't converged, or they are in different states. For that reason its figures, which follow, don't count as the crystal's values. Filled states per atom, of the shells that this analysis covers, with their centre, and in brackets their mean energies around the 10% and the 90% mark: Pt 5d, 7.7 electrons at −4.25 eV (−7.85 to −1.36); Rh 4d, 7.5 electrons at −2.20 eV (−6.74 to −0.50); O 2p, 4.9 electrons at −4.83 eV (−7.83 to −1.61). Energies are from the Fermi level, and states are counted down to −12 eV. A shell may have gaps between its marks, and a little weight in a distant band can pull either one far out.", "A run for this analysis departs from the ground state's: a moment differs by 0.15 μB. So one of the two isn't converged, or they are in different states. For that reason its figures, which follow, don't count as the crystal's values. States at the Fermi level, per eV and per atom of each element: Pt 5d 0.096, Rh 4d 2.188 and O 2p 0.138. So the states there are 6% Pt 5d, 64% Rh 4d, 24% O 2p and 6% in other orbitals. All the states, of both spins, per eV and atom: 0.341 at the Fermi level. Below it they average 0.216 over 0.3 eV and 0.609 over 1.5 eV, and above it 0.182 and 0.107. Within 1.5 eV of the Fermi level, and averaged over about 0.1 eV, that density is highest (1.23) at −1.35 eV, and stays above half of that from −1.78 to −0.93 eV, which reaches beyond those 1.5 eV. It is lowest (0.020) at +1.15 eV.", "The remaining notes are on the crystal's structure and ground state.", "The magnetic order is undecided, since the lowest states are too close to rank with confidence."]}, "run_times": {"this_property": ["Our DFT code, r²SCAN single point with density of states, 2 runs (10 atoms, 3,024-point k-mesh for the density of states, spin-polarised): 55 s (396 k-points) and 78 s (1,700 k-points) on 16 vCPUs (Intel Xeon)."]}}